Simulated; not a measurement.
{"formula": "BaZn2P2", "space_group": "I4/mmm", "property": "quasiparticle band gap", "method": {"name": "G₀W₀ from HSE06, without phonons or spin–orbit coupling, but for the values that name the coupling", "program": "dft", "known_error": "In our tests on six crystals whose gaps in r²SCAN are too narrow to start from, G₀W₀ from HSE06 without spin–orbit coupling was 0.1 to 0.5 eV wider than the measured gap."}, "notes": ["For the gap with spin–orbit coupling, each band edge is moved as the coupling moves it in r²SCAN.", "The DFT code gives the quasiparticle levels, and our own scripts extrapolate them in plane waves and k-points and interpolate them onto a denser mesh of k-points.", "Coordinates of k are in the reciprocal axes of the conventional cell.", "The remaining notes are on the crystal's structure and ground state.", "A real form can lie above another if it is made at high pressure or temperature. DFT can also misrank two forms, as r²SCAN puts rutile above anatase, and hcp Co above bcc."], "caution": "The crystal's structure or ground state is in some doubt; see the notes after the results.", "structure": {"cell": {"a": 4.002, "c": 13.279}, "sites": [["Ba", "2a", 0, 0, 0], ["Zn", "4d", 0, 0.5, 0.25], ["P", "4e", 0, 0, 0.3586]], "relaxed_in": "r²SCAN", "starting_structure": "a measured one from the Crystallography Open Database"}, "values": {"band_gap_eV": 0.83, "gap_type": "indirect", "valence_top_at": "Γ", "conduction_bottom_at": "zone-boundary point k = (0, 0, 1)", "least_direct_gap_eV": 1.25, "least_direct_gap_at": "Γ", "numerical_error_eV": 0.06, "quasiparticle_weight_at_valence_top": 0.78, "quasiparticle_weight_at_conduction_bottom": 0.8, "gap_between_the_same_states_in_HSE06_eV": 0.54, "gap_between_the_same_states_with_bare_exchange_eV": 5.5, "band_gap_with_spin_orbit_eV": 0.83, "least_direct_gap_with_spin_orbit_eV": 1.24}, "ground_state": {"method": "r²SCAN", "program": "dft", "energy_above_hull_meV_per_atom": 25, "band_gap_eV": 0.14, "magnetic_order": "none"}, "notes_on_the_results": {"notes": ["On 144 k-points, with the screening and the empty bands cut off at 100 eV, G₀W₀'s gap is an unconverged 0.71 eV. Extrapolating the mesh, from 72 and 144 points, changes that by +0.03 eV. Extrapolating the basis, by runs with harder PAW files and cutoffs of up to 400 eV on a coarser mesh, and by a remainder that is fitted to higher cutoffs in small cells, changes it by +0.10 eV. The numerical error is about ±0.06 eV, mostly from the basis.", "Spin–orbit coupling changes r²SCAN's gap by under 0.02 eV.", "The remaining notes are on the crystal's structure and ground state.", "The crystal lies 25 meV per atom above another structure of this formula, one built by analogy with a form of BaZn₂As₂, in space group Pnma."]}, "run_times": {"this_property": ["G₀W₀@HSE06 quasiparticle energies with their ground state, 2 runs (5 atoms, 263 bands, 100 eV screening cutoff): 14 s (2×2×2 k-mesh) and 44 s (72 k-points) on 4 vCPUs (AMD EPYC).", "G₀W₀@HSE06 quasiparticle energies with their ground state, 4 runs (5 atoms): from 10 s (2×2×2 k-mesh, 542 bands, 165 eV screening cutoff) to 34 s (2×2×2 k-mesh, 1,962 bands, 400 eV screening cutoff) on 16 vCPUs (AMD EPYC), summing to 83 s.", "r²SCAN single point with band energies (5 atoms, 243 k-points, bands at 21 k-points): 7 s on 4 vCPUs (AMD EPYC).", "r²SCAN+SOC single point with band energies (5 atoms, 147 k-points, with a search for the band edges over many further k-points): 9 s on 16 vCPUs (AMD EPYC).", "Together these used 29 vCPU-minutes."]}}